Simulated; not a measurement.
{"formula": "RbCeCoO4", "space_group": "P2_1/m", "property": "magnetic ordering temperature, exchange couplings and magnons", "method": {"name": "r²SCAN+U (U = 1 eV on Ce and 2.3 eV on Co) fit to collinear orders' energies, with a classical Monte Carlo", "program": "The DFT code and UppASD 6.0.2", "known_error": "On oxides and fluorides with a U it was mostly too low, and came within a quarter of the measured ordering temperature for 7 of 9 in our first test but only 1 of 11 in a second, where it gave 0.1 to 2 times the measured one, and it was far too high for a ferromagnetic iodide."}, "notes": ["These values belong to the calculated collinear order, which may well not be the real one, and another order would have others.", "The couplings are from the energies of collinear orders, with the relaxed crystal held. 21 runs were made, in cells of up to 28 atoms. The k-meshes have 24 to 40 points.", "The model leaves out anisotropy, which can hold a collinear order against a small gain.", "The Curie–Weiss temperature is much rougher than an ordering temperature, and can have the wrong sign where couplings compete.", "A coupling's neighbours are the number of such pairs that an atom of its first site has, on average.", "With the same couplings, quantum spins S would have mean-field and Curie–Weiss temperatures (S + 1)/S times as large as these classical ones.", "With a U the couplings and magnons may still be too strong. Classical spins order too low, which can hide that in the temperature.", "The remaining notes are on the crystal's structure and ground state.", "In our tests on oxides, the gap in r²SCAN with a U missed measured ones by 0.5 eV on average, and was about as often too wide as too narrow.", "r²SCAN+U can choose the wrong magnetic order, or give one to a crystal that really has none."], "structure": {"cell": {"a": 5.619, "b": 5.739, "c": 7.55, "beta": 103.87}, "sites": [["Rb", "2e", 0.1472, 0.25, 0.098], ["Ce", "2e", 0.8018, 0.25, 0.5285], ["Co", "2e", 0.3691, 0.25, 0.7023], ["O", "2e", 0.41, 0.25, 0.455], ["O", "2e", 0.6878, 0.25, 0.8033], ["O", "4f", 0.135, 0.013, 0.682]], "relaxed_in": "r²SCAN+U (U = 1 eV on Ce and 2.3 eV on Co)", "starting_structure": "a calculated one from the Alexandria database"}, "values": {"neel_temperature_K": null, "mean_field_temperature_K": null, "curie_weiss_temperature_K": -11, "model_keeps_the_order": false, "magnon_bandwidth_meV": null, "mean_spins_with_what_they_induce_μB": {"Co": 4.0}, "chief_couplings": [{"pair": "Co–Co", "distance_Å": 4.68, "neighbours": 2, "spins": "half opposed", "J_meV": -0.57}, {"pair": "Co–Co", "distance_Å": 5.24, "neighbours": 2, "spins": "half opposed", "J_meV": -0.07}, {"pair": "Co–Co", "distance_Å": 5.36, "neighbours": 2, "spins": "half opposed", "J_meV": -0.09}, {"pair": "Co–Co", "distance_Å": 5.62, "neighbours": 2, "spins": "parallel", "J_meV": 0.59}, {"pair": "Co–Co", "distance_Å": 5.74, "neighbours": 2, "spins": "opposed", "J_meV": -1.12}, {"pair": "Co–Co", "distance_Å": 7.39, "neighbours": 2, "spins": "half opposed", "J_meV": -0.05}, {"pair": "Co–Co", "distance_Å": 7.55, "neighbours": 2, "spins": "opposed", "J_meV": 0.0}, {"pair": "Co–Co", "distance_Å": 8.03, "neighbours": 4, "spins": "opposed", "J_meV": -0.02}, {"pair": "Co–Co", "distance_Å": 8.26, "neighbours": 2, "spins": "opposed", "J_meV": -0.13}]}, "ground_state": {"method": "r²SCAN+U", "program": "dft", "energy_above_hull_meV_per_atom": 134, "magnetic_order": "antiferromagnetic"}, "notes_on_the_results": {"notes": ["They are fitted to E = −Σ J e·e over pairs of unit vectors, so a positive J favours parallel spins. There are 9 couplings, out to 8.3 Å, which take in those of longer bonds. The fit has no separate term for one bond within that reach, at 7.96 Å, so its coupling is either missing or taken in by others. The fit misses the energies by 0.00 meV per spin, where those energies span 4.1 meV per spin.", "All of one atom's couplings add up to: Co +3.76 meV. In such a sum each counts as positive where it favours this order. In the model, parallel spins lie 3.4 meV per spin above this order, with the structure held.", "Cooling periodic samples in UppASD finds nothing that counts as another order, but minimising the model's energy in our own scripts finds a coplanar state, such as a spiral, 0.03 meV per spin below this order. That gain is 1.6% of that state's energy. In that state the Co–Co pairs at 4.68 Å that are parallel in this order have a mean cosine of −0.11, and the Co–Co pairs at 4.68 Å that are opposed in this order have a mean cosine of −0.11.", "In a classical Monte Carlo (UppASD) a sample that wasn't shaped for the lower state orders at 8.4 K, against 15 K in mean field. Since that state isn't the collinear order that was calculated, neither of its temperatures is given as a value."]}, "run_times": {"this_property": ["r²SCAN+U single point, 19 runs (28 atoms, 24 k-points, spin-polarised): 21 to 43 s each on 16 vCPUs (AMD EPYC), summing to 9.4 min.", "r²SCAN+U single point, 2 runs (14 atoms, 40 k-points, spin-polarised): 27 to 42 s each on 4 vCPUs (AMD EPYC).", "UppASD, classical Heisenberg Monte Carlo temperature scan with the model's ground state (4 spins and 40 couplings per cell, supercells of some thousands of spins): 23 s on 16 vCPUs (AMD EPYC).", "Together these used 2.7 vCPU-hours."]}}